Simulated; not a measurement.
{"formula": "Ba7Bi2SbO2", "space_group": "I4/mmm", "property": "Mössbauer parameters", "of": {"nucleus": "121Sb"}, "method": {"name": "r²SCAN+rVV10", "program": "dft", "known_error": "In our tests its isomer shifts missed 16 measured ones by 0.5 mm/s on average, and its quadrupole couplings missed 83 measured ones of various elements, three of them Sb's, by 10% in the median."}, "notes": ["The parameters are for atoms at rest. Velocities are for the γ ray of 37.13 keV. The coupling is eQVzz, for the ground level's tabulated quadrupole moment Q of −543 mb (Stone, IAEA, INDC(NDS)-0833, 2021).", "The isomer shift is against InSb, from the density at the nucleus by a straight line that is fitted to the measured shifts of 16 sites. In our tests that line put InSb itself at +0.47 mm/s, and not at zero. How well it ranks similar crystals hasn't been tested.", "Spin–orbit coupling is left out, which can move the gradients at and beside Bi and Sb. In our tests it moved some heavy elements' by next to nothing, and Bi's in Bi₂Se₃ by over half."], "caution": "Some of these results are doubtful; see the notes after them.", "structure": {"cell": {"a": 5.336, "c": 29.06}, "sites": [["Ba", "2a", 0, 0, 0], ["Ba", "4e", 0, 0, 0.1995], ["Ba", "8g", 0, 0.5, 0.0939], ["Bi", "4e", 0, 0, 0.3211], ["Sb", "2b", 0, 0, 0.5], ["O", "4e", 0, 0, 0.0932]], "relaxed_in": "r²SCAN+rVV10", "starting_structure": "a calculated one from the Alexandria database"}, "values": {"sites": {"Sb": {"isomer_shift_mm_per_s": 1.27, "quadrupole_coupling_mm_per_s": 0.61}}}, "ground_state": {"method": "r²SCAN+rVV10", "program": "dft", "energy_above_hull_meV_per_atom": 20, "magnetic_order": "none"}, "notes_on_the_results": {"notes": ["At Sb, a coarser mesh of k-points changes the quadrupole coupling by 0.17 mm/s.", "So its gradient, in 10²¹ V/m², isn't given as a value: Vzz = −1.40 along c and η = 0.", "By Löwdin's projections, Sb's valence shell holds 1.53 s and 3.87 p electrons, of which the p orbital along the axis of Vzz holds 1.30 electrons, and the two across it 1.29 each on average. These counts move charge from anions to cations, so they compare only between sites with like neighbours, and to about 0.03 electron. In our tests an imbalance of under 0.2 electron followed the gradient poorly. In a few test crystals an s electron was worth about −19 mm/s of shift, and a p electron +1.", "The remaining notes are on the crystal's structure and ground state.", "The ground state's Fermi level lies about 0.7 eV above a gap of about 0.7 eV, with 1 electron between them for every 12 atoms."]}, "run_times": {"this_property": ["r²SCAN+rVV10 single point with electric field gradients, 2 runs (12 atoms): 13 s (243 k-points) and 16 s (576 k-points) on 16 vCPUs (AMD EPYC).", "r²SCAN+rVV10 single point (12 atoms, 243 k-points): 13 s on 16 vCPUs (AMD EPYC).", "Together these used 11 vCPU-minutes."]}}